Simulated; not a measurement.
{"property": "how strain changes a hop's barrier", "host": "α-Al2O3", "formula": "Al2O3", "defect": "Zn on a site of Al paired with a vacancy of Al", "symbol": "Zn_Al–v_Al", "method": "Plane-wave PAW DFT, in a supercell of 190 sites with one k-point away from Γ, Gaussian smearing of 0.01 eV and no symmetry, at 0 K and without vibrations, dispersion or spin–orbit coupling. The starts are the lowest form and the highest saddle of the lowest path for long-range travel that a search with elastic bands had found in r²SCAN, without strain and with an older build. That path keeps the vacancy within 4.7 Å of the guest. r²SCAN relaxed the atoms to 0.005 eV/Å without strain, and to 0.01 at each strain of the series. The saddle, to twice those forces, came from a minimum-mode search that tested its curvature and order once but not its ends, and was mostly followed by relaxations across that mode and our own Newton steps along it. HSE06 and PBEsol each moved the atoms again, without strain. Each method has its own lattice and elastic constants, and its cutoff's middle is 570 eV in r²SCAN, 510 eV in HSE06 and 510 eV in PBEsol. Each relaxed cell was searched for lower electronic states. A strained one starts from the unstrained structure and magnetic order, so another form may come lower under strain. Dipoles come from the stress less the perfect supercell's, averaged over the defect's own symmetry. Charged formation energies have Kumagai and Oba's correction, with r²SCAN's static permittivity and its slope in the strain. Their dipoles take the band edge's own slope, in place of the program's estimated offset. A barrier is a plain difference of energies.", "known_error": "This kind missed its check against measurements. The main methods missed five measured migration volumes, all small, by 93% of their mean size on average. Only one was in a host with a gap, germanium, where r²SCAN has the right sign but over twice the size. No saddle's anisotropy was checked. A migration volume can depend on the supercell's size, mostly in oxides and Ge. In r²SCAN a larger supercell changed 13 of 77 migration volumes by over 10% and 0.5 Å³, with a median of 19% among those. Ten of them were among the 32 in oxides, and two among the five in Ge.", "definitions": "Strain and stress are positive in tension. The conventional cell's a lies along x and its b in the plane of x and y, and tensors are listed as xx, yy, zz, yz, xz and xy. The elastic dipole is minus the formation energy's slope in the strain, with the atoms' chemical potentials fixed. The relaxation volume is that energy's slope in the pressure, where 1 Å³ is 6.24 meV/GPa. It's the crystal's change of volume at a fixed number of sites. An atom's listed neighbours are only its nearest, and may leave out bonds that are over about a tenth longer. So these volumes and the series leave out the new site that a vacancy's atom may take elsewhere, which its formation volume and enthalpy would include. A charged defect's values depend on where its electrons go, and have the Fermi level tied to the valence band's top unless they name the conduction band. Where a strain splits either edge, dipoles and slopes take its mean. The barrier is the saddle's energy over the lowest form's, which needn't lie beside it, and leaves out the defect's formation. The migration dipole is the saddle's less the mean over the lowest form's orientations, and a positive migration volume means that pressure raises the barrier. Under biaxial strain the crystal is a film on the named plane with a free face, and under uniaxial stress a bar along the named direction with free sides, both by linear elasticity. Slopes are for the printed orientation under each equivalent plane or direction. The series takes at each sign the one that lowers the energy most, as if the defect could turn, and does so for the form and the saddle separately, so it gives the easiest copy of this hop, which needn't be enough for long-range travel. The barrier's slopes hold only while a strain splits the lowest form's orientations by less than kT.", "notes": ["The guest and the vacancy have formal charges of one sign, so the pair may not stay together.", "Another form lay within 0.15 eV of the lowest, and could fall below it under strain.", "Another path's top lay within 0.15 eV of this saddle, and could come lower under strain.", "At the charge -4: In the search this pair lay above its separated parts at every Fermi level, so it isn't bound, and would last only while they can't move.", "This charge needn't be the stable one at a given Fermi level.", "Without strain, one such path runs only along one line, or any equivalent one, and the search found none as low that spreads further.", "In r²SCAN the correction for the charge's images gives +5 Å³ of the relaxation volume of the lowest form, which is less sure for that."], "host_crystal": {"space_group": "R-3c", "a_b_c_Å": {"r²SCAN": [4.759, 4.759, 12.996], "HSE06": [4.753, 4.753, 12.98], "PBEsol": [4.774, 4.774, 13.014]}, "volume_per_atom_Å3": {"r²SCAN": 8.5, "HSE06": 8.46, "PBEsol": 8.56}, "bulk_modulus_GPa": {"r²SCAN": 255, "HSE06": 258, "PBEsol": 242}, "elastic_constants_in_r²SCAN_GPa": {"C11": 499, "C12": 162, "C13": 119, "C14": 22, "C24": -22, "C33": 503, "C44": 150, "C56": 22, "C66": 168}, "band_gap_eV": {"r²SCAN": 7.15, "HSE06": 8.17, "PBEsol": 6.04}, "gap_under_pressure_meV_per_GPa": {"r²SCAN": 49.6, "HSE06": 51.3, "PBEsol": 49.4}}, "lowest_form": {"charge": -4, "net_spin_μB": 0, "structure_in_r²SCAN": {"point_group_within_0.1_Å": "1", "in_words": "One Zn has 3 O at 1.92 to 1.93 Å and 3 O at 2.15 to 2.27 Å, and lies 0.23 Å from a site of Al, which in the perfect crystal has 6 neighbours at a mean 1.91 Å. One Al lies between the sites, with 6 O at 1.88 to 1.95 Å. A site of Al, which in the perfect crystal has 6 neighbours at a mean 1.91 Å, is empty, with 3 O at 1.84 to 1.93 Å and 3 O at 2.10 to 2.12 Å from its middle. A site of Al, which in the perfect crystal has 6 neighbours at a mean 1.91 Å, is empty, with 3 O at 1.84 to 1.92 Å and 3 O at 2.11 to 2.12 Å from its middle.", "nearest_atoms_Å": ["Zn -0.02 -2.09 -0.35", "Al 0.01 0.69 0.13", "O -0.75 -0.71 1.13", "O 1.01 -0.54 -0.88", "O -1.65 0.59 -0.87", "O 1.67 0.84 1.10", "O -1.81 -1.93 -1.02", "O 0.81 -3.69 -1.01", "O -0.92 2.08 1.08", "O 0.73 2.21 -0.85", "O -0.77 2.03 -3.24", "O -0.76 -0.65 -3.23", "O 0.77 -0.65 3.47", "O 0.77 2.04 3.47", "O 1.56 0.72 -3.26", "O -1.54 0.70 3.48", "O -0.72 -3.36 1.26", "O 1.55 -2.03 1.29"]}, "Bader_charges_and_volumes_in_r²SCAN": "Zn +1.35 e and 8.1 Å³; Al +2.59 e and 3.2 Å³; the perfect host's Al +2.60 e and 3.1 Å³; the perfect host's O -1.73 e and 12.1 Å³", "elastic_dipole_eV": {"r²SCAN": [33.0, 30.7, 1.0, -0.1, 0.5, -0.6], "HSE06": [34.0, 31.7, 2.7, -0.1, 0.6, -0.6], "PBEsol": [30.9, 28.7, -1.0, -0.1, 0.5, -0.5]}, "relaxation_volume_Å3": {"r²SCAN": 13.1, "HSE06": 13.7, "PBEsol": 12.4}, "relaxation_volume_with_the_Fermi_level_at_the_conduction_band_Å3": {"r²SCAN": -18.7, "HSE06": -19.1, "PBEsol": -19.2}}, "saddle": {"charge": -4, "net_spin_μB": 0, "structure_in_r²SCAN": {"point_group_within_0.1_Å": "1", "in_words": "One Zn has 4 O at 1.87 to 2.04 Å and 1 O at 2.23 Å, and lies 0.23 Å from a site of Al, which in the perfect crystal has 6 neighbours at a mean 1.91 Å. One Al lies between the sites, with 3 O at 1.65 to 1.83 Å. A site of Al, which in the perfect crystal has 6 neighbours at a mean 1.91 Å, is empty, with 6 O at 1.87 to 2.11 Å from its middle. A site of Al, which in the perfect crystal has 6 neighbours at a mean 1.91 Å, is empty, with 6 O at 1.96 to 2.18 Å from its middle.", "nearest_atoms_Å": ["Zn -1.02 1.30 -1.24", "Al 0.60 -0.05 0.72", "O 0.76 -1.64 0.27", "O 0.50 1.61 0.35", "O -0.07 0.07 2.42", "O 3.05 0.19 0.22", "O -0.07 -0.13 -1.97", "O -2.80 1.58 -1.94", "O -1.60 0.26 0.43", "O -1.99 -2.80 0.31", "O 0.01 2.91 -1.94", "O 2.17 -1.28 2.53", "O 2.16 1.38 2.55", "O -2.51 -1.29 -2.03", "O -0.21 -2.72 -2.05"]}, "Bader_charges_and_volumes_in_r²SCAN": "Zn +1.36 e and 8.2 Å³; Al +2.58 e and 3.7 Å³", "elastic_dipole_eV": {"r²SCAN": [33.7, 46.8, 5.2, 0.8, -1.4, -5.3], "HSE06": [35.0, 47.7, 7.1, 0.9, -1.6, -5.3], "PBEsol": [30.9, 44.3, 2.2, 0.8, -1.3, -5.0]}, "relaxation_volume_Å3": {"r²SCAN": 17.4, "HSE06": 18.1, "PBEsol": 16.5}, "relaxation_volume_with_the_Fermi_level_at_the_conduction_band_Å3": {"r²SCAN": -14.4, "HSE06": -14.7, "PBEsol": -15.1}}, "hop": {"largest_moves_between_its_ends": "Al by (-1.4, -0.3, -1.1) Å", "barrier_eV": {"r²SCAN": 2.36, "HSE06": 2.34, "PBEsol": 2.25}, "migration_dipole_eV": {"r²SCAN": [1.8, 14.9, 4.2, 0.8, -1.4, -5.3], "HSE06": [2.1, 14.9, 4.4, 0.9, -1.6, -5.3], "PBEsol": [1.1, 14.5, 3.2, 0.8, -1.3, -5.0]}, "migration_volume_Å3": {"r²SCAN": 4.3, "HSE06": 4.4, "PBEsol": 4.1}, "slopes_of_the_barrier": {"meV_per_%_of_biaxial_strain": {"(0 0 1)": {"r²SCAN": -148, "HSE06": -148, "PBEsol": -140}}, "meV_per_%_of_strain_under_uniaxial_stress": {"[1 0 0]": {"r²SCAN": 34, "HSE06": 32, "PBEsol": 39}, "[0 1 0]": {"r²SCAN": -153, "HSE06": -151, "PBEsol": -148}, "[1 1 0]": {"r²SCAN": -38, "HSE06": -37, "PBEsol": -39}}}, "classical_rates_with_an_assumed_prefactor_of_1e13_per_s": {"at_400_°C": {"log10_of_hops_per_s": {"r²SCAN": -4.7, "HSE06": -4.5, "PBEsol": -3.8}, "factor_at_1_GPa_of_pressure": {"r²SCAN": 0.63, "HSE06": 0.62, "PBEsol": 0.64}, "range_of_the_methods_in_decades": 0.9}, "at_1000_°C": {"log10_of_hops_per_s": {"r²SCAN": 3.7, "HSE06": 3.7, "PBEsol": 4.1}, "factor_at_1_GPa_of_pressure": {"r²SCAN": 0.78, "HSE06": 0.78, "PBEsol": 0.79}, "range_of_the_methods_in_decades": 0.5}}}, "agreement_of_the_methods": "Each of the defect's volumes and slopes has 3 methods. Of the 9 that aren't close to zero, they agree on every sign, and their range is a median 5% of the largest size.", "series_in_r²SCAN": {"hydrostatic_pressure": {"volume_change_%": [-1.5, 0.0, 1.5], "pressure_GPa": [3.96, 0.0, -3.71], "lowest_form": {"mean_distance_from_Zn_to_its_3_nearest_O_Å": [1.914, 1.924, 1.934], "mean_distance_from_an_empty_site_of_Al_to_its_neighbours_less_any_that_has_left_its_site_Å": [1.989, 2.003, 2.018]}, "saddle": {"mean_distance_from_Zn_to_its_4_nearest_O_Å": [1.958, 1.969, 1.98], "mean_distance_from_an_empty_site_of_Al_to_its_neighbours_less_any_that_has_left_its_site_Å": [2.006, 2.022, 2.038]}, "barrier_eV": [2.463, 2.361, 2.256]}, "biaxial_strain_on_(0 0 1)": {"strain_%": [-2.0, -1.0, 0.0, 1.0, 2.0], "stress_GPa": [-12.97, -6.27, 0.0, 5.85, 11.31], "volume_change_per_unit_strain": 1.53, "lowest_form": {"mean_distance_from_Zn_to_its_3_nearest_O_Å": [1.903, 1.913, 1.924, 1.935, 1.947], "mean_distance_from_an_empty_site_of_Al_to_its_neighbours_less_any_that_has_left_its_site_Å": [1.978, 1.99, 2.003, 2.016, 2.029]}, "saddle": {"mean_distance_from_Zn_to_its_4_nearest_O_Å": [1.951, 1.96, 1.969, 1.979, 1.989], "mean_distance_from_an_empty_site_of_Al_to_its_neighbours_less_any_that_has_left_its_site_Å": [1.994, 2.007, 2.022, 2.036, 2.051]}, "barrier_eV": [2.637, 2.504, 2.361, 2.208, 2.042]}, "uniaxial_stress_along_[1 0 0]_unless_another_is_named": {"strain_%": [-1.0, 0.0, 1.0], "stress_GPa": [-4.31, 0.0, 4.23], "volume_change_per_unit_strain": 0.54, "lowest_form": {"direction": ["[1 1 0]", null, "[1 0 0]"], "mean_distance_from_Zn_to_its_3_nearest_O_Å": [1.918, 1.924, 1.926], "mean_distance_from_an_empty_site_of_Al_to_its_neighbours_less_any_that_has_left_its_site_Å": [1.999, 2.003, 2.009]}, "saddle": {"direction": ["[1 0 0]", null, "[0 1 0]"], "mean_distance_from_Zn_to_its_4_nearest_O_Å": [1.964, 1.969, 1.97], "mean_distance_from_an_empty_site_of_Al_to_its_neighbours_less_any_that_has_left_its_site_Å": [2.014, 2.022, 2.025]}, "barrier_eV": [2.333, 2.361, 2.222]}}, "run_times": ["r²SCAN relaxation and search for lower states of the perfect supercell, in the DFT code (190 atoms): 118 s on 8 vCPUs (AMD EPYC).", "r²SCAN relaxation and search for lower states, in the DFT code (189 atoms): 179 s on 8 vCPUs (Intel Xeon).", "r²SCAN relaxations and searches for lower states under strain of the perfect supercell, in the DFT code, 5 runs (190 atoms): 191 to 291 s each on 8 vCPUs (AMD EPYC).", "r²SCAN relaxations and searches for lower states under strain, in the DFT code (189 atoms): 783 s on 8 vCPUs (AMD EPYC).", "r²SCAN saddle search and search for lower states, in the DFT code (189 atoms): 625 s on 8 vCPUs (AMD EPYC).", "r²SCAN saddle searches and searches for lower states under strain, in the DFT code (189 atoms): 1,033 s on 8 vCPUs (AMD EPYC).", "HSE06 relaxation and search for lower states of the perfect supercell, in the DFT code (190 atoms): 35 s on one H200.", "HSE06 relaxation and search for lower states, in the DFT code (189 atoms): 25 s on one H100.", "HSE06 saddle search and search for lower states, in the DFT code (189 atoms): 39 s on one H100.", "PBEsol relaxation and search for lower states of the perfect supercell, in the DFT code (190 atoms): 55 s on 8 vCPUs (AMD EPYC).", "PBEsol relaxation and search for lower states, in the DFT code (189 atoms): 66 s on 8 vCPUs (AMD EPYC).", "PBEsol saddle search and search for lower states, in the DFT code (189 atoms): 81 s on 8 vCPUs (AMD EPYC)."]}